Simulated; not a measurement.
{"formula": "BeSiN2", "space_group": "Pna2_1", "property": "the elastic constants, and the bulk, shear and Young's moduli", "method": {"name": "small strains, starting from the crystal as relaxed in LDA", "program": "our DFT code", "run_in": "LDA", "as_run": ["Our DFT code strained the relaxed crystal, in LDA."], "in_general": "The cell is strained slightly along each independent direction, its atoms are relaxed, and the elastic constants are read from the stresses, in the ground state's own method and magnetic order. The moduli are Hill's means for a dense polycrystal at 0 K. They say how a perfect crystal gives at first, and nothing of when it yields or breaks. Our DFT code, VASP or ABINIT gives the forces and stresses, and our own scripts fit the constants to them. Outside our DFT code they also relax the atoms, and they correct VASP's stress for its cutoff."}, "notes": ["Our DFT code strained the relaxed crystal, in LDA."], "values": {"bulk_modulus_in_GPa": 239, "shear_modulus_in_GPa": 181, "Young's_modulus_in_GPa": 434}, "structure": {"cell": {"a": 4.936, "b": 5.694, "c": 4.637}, "sites": [["Be", "4a", 0.0829, 0.1252, 0], ["Si", "4a", 0.086, 0.625, -0.0008], ["N", "4a", 0.0831, 0.1267, 0.3777], ["N", "4a", 0.0804, 0.6234, 0.3752]], "relaxed_in": "LDA", "starting_structure": "a measured one from the Crystallography Open Database"}, "notes_on_the_results": {"notes": ["Elastic constants in GPa (atoms relaxed under strains of about 1%, x along a and y in the plane of a and b): C₁₁ = 521, C₁₂ = 132, C₁₃ = 87.4, C₂₂ = 486, C₂₃ = 85.2, C₃₃ = 539, C₄₄ = 160, C₅₅ = 153, C₆₆ = 188.", "A polycrystal, by Hill's mean: bulk modulus 239 GPa, shear modulus 181 GPa, Young's modulus 434 GPa, Poisson's ratio 0.20."]}, "run_times": {"this_calculation": ["Our DFT code, LDA relaxation in a fixed cell for the elastic constants, 6 runs (16 atoms, 150 k-points): from 7 s (4 steps) to 17 s (5 steps) on 16 vCPUs, summing to 59 s."]}}